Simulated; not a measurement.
{"formula": "Ti5Nb5Mo2", "space_group": "C2/m", "property": "electric field gradients and quadrupole couplings", "method": {"name": "r²SCAN", "program": "dft", "known_error": "In our tests on 74 crystals, none a known magnet or with a U, 83 quadrupole couplings lay typically 10% from the measured ones, but small ones can be far off, and in four salts with nearly degenerate d orbitals Fe's Mössbauer splittings were mostly 1.6 to 3 times too large."}, "notes": ["The gradients are for atoms at rest. Vzz is the tensor's principal value of largest size. A coupling is the size of eQVzz/h, for the isotope's tabulated quadrupole moment Q (Stone, IAEA, INDC(NDS)-0833, 2021). A site's number counts its element's sites in the structure's order.", "The gradients are those of the magnetic state, whose order, uneven filling of the orbitals or slight distortion can give a site a gradient or an asymmetry that the structure's symmetry forbids. Where it makes a site's atoms differ, the largest is given. An NQR line leaves out the hyperfine field of that order, which would split it.", "The remaining notes are on the crystal's structure and ground state.", "r²SCAN can give a metal moments that are too large, or that the real one lacks, and can choose the wrong order."], "caution": "Some of these results are doubtful; see the notes after them.", "values": {"sites": {"Ti1": {"Vzz_1e21_V_per_m2": 1.05, "asymmetry": 0.8, "isotope": "49Ti", "quadrupole_coupling_size_MHz": 6.28, "highest_NQR_line_MHz": 1.25}, "Ti2": {"Vzz_1e21_V_per_m2": -0.34, "asymmetry": 0.42, "isotope": "49Ti", "quadrupole_coupling_size_MHz": 2.02, "highest_NQR_line_MHz": 0.424}, "Ti3": {"Vzz_1e21_V_per_m2": -0.73, "asymmetry": 0.03, "isotope": "49Ti", "quadrupole_coupling_size_MHz": 4.36, "highest_NQR_line_MHz": 0.934}, "Nb1": {"Vzz_1e21_V_per_m2": 3.21, "asymmetry": 0.91, "Vzz_axis": "along b", "isotope": "93Nb", "quadrupole_coupling_size_MHz": 24.9, "highest_NQR_line_MHz": 3.85}, "Nb2": {"Vzz_1e21_V_per_m2": 1.77, "asymmetry": 0.68, "Vzz_axis": "at 29° to its shortest bond (to Nb)", "isotope": "93Nb", "quadrupole_coupling_size_MHz": 13.7, "highest_NQR_line_MHz": 2.19}, "Nb3": {"Vzz_1e21_V_per_m2": 1.72, "asymmetry": 0.74, "Vzz_axis": "along b", "isotope": "93Nb", "quadrupole_coupling_size_MHz": 13.3, "highest_NQR_line_MHz": 2.12}, "Mo": {"Vzz_1e21_V_per_m2": -3.89, "asymmetry": 0.91, "isotope": "95Mo", "quadrupole_coupling_size_MHz": 2.07, "highest_NQR_line_MHz": 0.555}}}, "structure": {"cell": {"a": 9.716, "b": 4.606, "c": 9.843, "beta": 110.58}, "sites": [["Ti", "2a", 0, 0, 0], ["Ti", "4i", 0.0928, 0, 0.76], ["Ti", "4i", 0.1634, 0, 0.5037], ["Nb", "2d", 0, 0.5, 0.5], ["Nb", "4i", 0.249, 0, 0.2508], ["Nb", "4i", 0.4179, 0, 0.7662], ["Mo", "4i", 0.3289, 0, 0.005]], "relaxed_in": "r²SCAN", "starting_structure": "a calculated one from the Alexandria database"}, "ground_state": {"method": "r²SCAN", "program": "dft", "energy_above_hull_meV_per_atom": 48, "magnetic_order": "antiferromagnetic"}, "notes_on_the_results": {"notes": ["By Löwdin's projections, Nb1's d orbitals hold 4.57 electrons, and dxy + dx²−y² − (dxz + dyz)/2 − dz² is −0.08, with z along the axis of Vzz; Nb2's d orbitals hold 4.54 electrons, and dxy + dx²−y² − (dxz + dyz)/2 − dz² is −0.04, with z along the axis of Vzz; Nb3's d orbitals hold 4.46 electrons, and dxy + dx²−y² − (dxz + dyz)/2 − dz² is −0.06, with z along the axis of Vzz. These counts move charge from anions to cations, so they compare only between sites with like neighbours, and to about 0.03 electron. A positive imbalance makes Vzz more positive, but uneven p orbitals, which aren't counted, often outweigh it.", "At Ti1, Ti2, Ti3 and Mo, a coarser mesh of k-points may change the gradient by up to a quarter, or by 0.04 × 10²¹ V/m² where it is small.", "Where the asymmetry is near 1, Vzz's sign and axis say little."]}, "run_times": {"this_property": ["r²SCAN single point with electric field gradients, 2 runs (24 atoms, spin-polarised): 2.5 min (240 k-points) and 4.6 min (540 k-points) on 16 vCPUs (AMD EPYC).", "r²SCAN single point (24 atoms, 256 k-points, spin-polarised): 2.8 min on 16 vCPUs (AMD EPYC).", "Together these used 2.6 vCPU-hours."]}}